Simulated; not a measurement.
{"formula": "Dy3CuGeSe7", "space_group": "P6_3", "property": "Bader charges", "method": {"name": "r²SCAN, with Bader's analysis of the density", "program": "our DFT code", "known_error": "In our tests on ten compounds of lanthanides with 4f in the core, our DFT code's charge on the lanthanide was 0.03 to 0.08 e higher than VASP's, and no other element's differed by more."}, "notes": ["Sites are numbered by element in the order of the structure's list, and are given only where an element's atoms differ by 0.05 e or more.", "A Bader charge is not an oxidation state: in a salt it's usually smaller, and in an alloy it also counts how the atoms share the space.", "Our own script averages the atoms' charges, and gives any maximum of the density on a bond between two like atoms of a non-metal or metalloid to those atoms.", "The remaining notes are on the crystal's structure and ground state.", "Dy is calculated as trivalent, with its 4f electrons held in the core, so their moment and levels are left out. Its PAW file is pslibrary's, regenerated with an added f projector that was set by agreement with VASP.", "r²SCAN puts Cu's and Ag's filled d levels too high, so such a compound's gap is typically 0.6 to 1.1 eV too narrow, and can close."], "values": {"mean_charges_e": {"Dy": 1.9, "Cu": 0.27, "Ge": 1.03, "Se": -1.0}, "charges_of_unlike_sites_e": {"Se1": -0.92, "Se2": -0.91, "Se3": -1.12}, "mean_basin_volumes_Å3": {"Dy": 16.7, "Cu": 14.4, "Ge": 14.3, "Se": 28.7}}, "structure": {"cell": {"a": 10.234, "c": 6.168}, "sites": [["Dy", "6c", 0.1411, 0.3574, 0], ["Cu", "2a", 0, 0, 0.4271], ["Ge", "2b", "1/3", "2/3", 0.5832], ["Se", "2b", "1/3", "2/3", 0.2031], ["Se", "6c", 0.0931, 0.5719, 0.746], ["Se", "6c", 0.107, 0.262, 0.4485]], "relaxed_in": "r²SCAN", "starting_structure": "a measured one from the Crystallography Open Database"}, "ground_state": {"method": "r²SCAN", "program": "our DFT code", "energy_above_hull_meV_per_atom": 7, "magnetic_order_without_4f_moments": "none"}, "run_times": {"this_property": ["Our DFT code, r²SCAN single point with Bader charges (24 atoms, 96 k-points): 36 s on 16 vCPUs (AMD EPYC)."]}}